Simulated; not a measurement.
{"formula": "Sr12Fe8O27", "space_group": "P-1", "property": "relaxed structure and formation energy", "method": {"name": "r²SCAN+U (U = 2.5 eV on Fe)", "program": "dft", "known_error": "On oxides and halides with a U in our tests, it missed measured formation enthalpies by 0.03 eV per atom and volumes by 1% on average. Its competing phases and elements may have used any of our builds. Put on one zero, their energies agreed within 0.13 meV per atom in nine of ten, but about one magnetic run in fifty ended in another state."}, "notes": ["A learned potential took the relaxation's first steps, and DFT finished it. No distortion of lower symmetry was looked for, except any that an order of spins or orbitals brings, so the crystal may be unstable against one.", "The hull is built from a list of measured and predicted phases of these elements, in the same method. Most of those were relaxed by a learned potential and then loosely by DFT, which in a few left the potential's cell as it was.", "The energies of the metals with a U, and of O₂, F₂ and Cl₂, each have a shift that is fitted to measured formation enthalpies.", "The states at the Fermi level are averaged over about 0.1 eV.", "A label such as Sr1 counts that element's sites, in the structure's order.", "The formation energy is relative to fcc Sr (ferromagnetic in r²SCAN, unlike the real metal; the moments lower that metal by about 8 meV per Sr atom), Fe's fitted energy and O₂'s fitted energy.", "Our list of phases has no other structure of this formula, so none was compared.", "The relaxed crystal is itself among the listed phases, one from the Materials Project.", "r²SCAN+U can choose the wrong magnetic order, or give one to a crystal that really has none."], "caution": "Some of these results are doubtful; see the notes after them.", "structure": {"cell": {"a": 7.74, "b": 8.645, "c": 10.436, "alpha": 94.73, "beta": 100.7, "gamma": 116.58}, "sites": [["Sr", "2i", 0.0137, 0.3432, 0.366], ["Sr", "2i", 0.113, 0.7423, 0.9999], ["Sr", "2i", 0.2373, 0.1594, 0.634], ["Sr", "2i", 0.2602, 0.84, 0.3627], ["Sr", "2i", 0.3705, 0.2573, 1], ["Sr", "2i", 0.4886, 0.6586, 0.6342], ["Fe", "2i", 0.0714, 0.0481, 0.192], ["Fe", "2i", 0.179, 0.4539, 0.8062], ["Fe", "2i", 0.3239, 0.5501, 0.1937], ["Fe", "2i", 0.4218, 0.948, 0.7932], ["O", "1a", 0, 0, 0], ["O", "2i", 0.0527, 0.1997, 0.8081], ["O", "2i", 0.0717, 0.5474, 0.1914], ["O", "2i", 0.1122, 0.413, 0.6143], ["O", "2i", 0.1418, 0.0965, 0.3834], ["O", "2i", 0.194, 0.9548, 0.8204], ["O", "2i", 0.1958, 0.2955, 0.192], ["O", "2i", 0.2474, 0.4958, 0.0004], ["O", "2i", 0.3133, 0.7154, 0.8219], ["O", "2i", 0.3294, 0.0454, 0.1815], ["O", "2i", 0.3477, 0.8998, 0.6037], ["O", "2i", 0.4006, 0.6042, 0.3856], ["O", "2i", 0.429, 0.4527, 0.8097], ["O", "2i", 0.4475, 0.8047, 0.1788]], "relaxed_in": "r²SCAN+U (U = 2.5 eV on Fe)", "before_relaxation": {"source": "a calculated one from the Materials Project", "space_group": "P-1", "cell": {"a": 7.717, "b": 8.615, "c": 10.417, "alpha": 94.72, "beta": 100.69, "gamma": 116.59}, "sites": [["Sr", "2i", 0.0132, 0.3429, 0.3653], ["Sr", "2i", 0.1138, 0.7424, 0.9999], ["Sr", "2i", 0.2376, 0.1593, 0.6346], ["Sr", "2i", 0.2601, 0.8399, 0.3619], ["Sr", "2i", 0.3712, 0.2571, 1], ["Sr", "2i", 0.4888, 0.659, 0.6349], ["Fe", "2i", 0.0711, 0.048, 0.1911], ["Fe", "2i", 0.179, 0.4535, 0.807], ["Fe", "2i", 0.3233, 0.5493, 0.1928], ["Fe", "2i", 0.4222, 0.9483, 0.7943], ["O", "1a", 0, 0, 0], ["O", "2i", 0.0531, 0.1997, 0.8093], ["O", "2i", 0.0714, 0.5472, 0.1904], ["O", "2i", 0.1118, 0.4121, 0.6156], ["O", "2i", 0.1415, 0.0961, 0.3819], ["O", "2i", 0.194, 0.9546, 0.8198], ["O", "2i", 0.1952, 0.2949, 0.1906], ["O", "2i", 0.2488, 0.4977, 0.0003], ["O", "2i", 0.3126, 0.7149, 0.8204], ["O", "2i", 0.3299, 0.0455, 0.1815], ["O", "2i", 0.3481, 0.8998, 0.6038], ["O", "2i", 0.399, 0.6025, 0.3841], ["O", "2i", 0.4291, 0.4528, 0.8101], ["O", "2i", 0.4482, 0.805, 0.1801]]}}, "values": {"formation_energy_eV_per_atom": -2.442, "energy_above_hull_meV_per_atom": 0, "band_gap_eV": 0.0, "states_at_fermi_level_per_eV_per_atom": 0.08, "unenhanced_sommerfeld_coefficient_mJ_per_K2_per_mol_of_atoms": 0.19, "density_g_per_cm3": 5.32, "volume_Å3_per_atom": 12.82, "magnetic_order": "ferromagnetic", "kind_of_order_is_decided_in_this_method": false, "net_moment_μB_per_formula_unit": 34.0, "dimensions_of_bonding": 3, "is_polar": false, "nearest_neighbours_Å": {"Fe–O": 1.86, "Sr–O": 2.43}, "neighbours": {"Sr1, Sr3, Sr4 and Sr6": "9 O at 2.43 to 2.80 Å", "Sr2 and Sr5": "11 O at 2.62 to 2.77 Å", "Fe1, Fe2 and Fe3": "6 O at 1.91 to 2.03 Å [FeO₆ octahedron, angles 87 to 93°]", "Fe4": "5 O at 1.86 to 1.91 Å [FeO₅ square pyramid]", "O1, O2, O3, O6, O7, O8, O9, O10, O13 and O14": "2 Fe at 1.86 to 2.03 Å (167 to 180° apart) and 4 Sr at 2.59 to 2.77 Å", "O4, O5 and O12": "1 Fe at 1.93 Å and 5 Sr at 2.50 to 2.80 Å", "O11": "1 Fe at 1.91 Å and 5 Sr (1 at 2.43 and 4 at 2.74 to 2.79 Å)"}, "shortest_distances_of_other_pairs_Å": {"Sr–Fe": 3.16, "Sr–Sr": 3.66, "Fe–Fe": 3.85}, "lowest_mixture_of_other_formulas": [{"formula": "Sr21Fe14O47", "space_group": "P-1", "share_of_atoms": 0.775, "formation_energy_eV_per_atom": -2.446, "structure_is_from": "the Materials Project"}, {"formula": "Sr24Fe16O55", "space_group": "C2/m", "share_of_atoms": 0.225, "formation_energy_eV_per_atom": -2.423, "structure_is_from": "the Materials Project"}], "energy_above_that_mixture_meV_per_atom": -1}, "notes_on_the_results": {"notes": ["Through their 9 O, Sr1, Sr3, Sr4 and Sr6 each share faces with 5 Sr and 4 Fe, edges with 4 Sr, and corners with 8 Sr and 1 Fe. Through their 11 O, Sr2 and Sr5 each share faces with 6 Sr and 6 Fe, edges with 2 Fe, and corners with 11 Sr. Through their 6 O, Fe1 to Fe3 each share faces with 8 Sr, and corners with 1 Sr and 5 Fe (Fe–O–Fe 167 to 180°). Through its 5 O, Fe4 shares faces with 4 Sr, edges with 4 Sr, and corners with 1 Sr and 4 Fe (Fe–O–Fe 167 to 169°).", "The magnetic order is undecided, since the lowest states are too close to rank with confidence.", "Occupations of the d shells' natural orbitals, out of 1 for each spin, with U = 2.5 eV on Fe: Fe1, majority 1.00 × 3, 0.95, 0.86 and minority 0.31, 0.25, 0.16, 0.15 × 2; Fe2, majority 1.00 × 3, 0.93, 0.88 and minority 0.31, 0.26, 0.15 × 2, 0.14; Fe3, majority 1.00 × 3, 0.93, 0.88 and minority 0.31, 0.26, 0.16, 0.15, 0.14; Fe4, majority 1.00 × 2, 0.99, 0.98, 0.78 and minority 0.32 × 2, 0.18, 0.17, 0.16.", "The electrons with a U may settle in several states, and this is the lowest that a search found in this cell.", "The crystal comes out as a metal with its U, which suits insulators: a U favours moments, and an order of charges or orbitals that would open a gap can be missed."]}, "run_times": {"relaxation_and_ground_state": ["The learned potential PET-OMat, first guess at the structure, which DFT may not use (47 atoms): 11 s on 4 vCPUs (AMD EPYC).", "r²SCAN+U single point, 3 runs (47 atoms, spin-polarised): from 3 s (12 k-points, light settings) to 9 s (192 k-points) on one H100 GPU, summing to 15 s.", "r²SCAN+U single point, 3 runs (47 atoms, spin-polarised): from 22 s (18 k-points) to 2.8 min (196 k-points) on 16 vCPUs (AMD EPYC), summing to 3.7 min.", "r²SCAN+U single point (47 atoms, 12 k-points, spin-polarised, light settings): 28 s on 4 vCPUs (Intel Xeon 6975P-C).", "r²SCAN+U search for the lowest filling of the orbitals (47 atoms, 6 k-points, spin-polarised, light settings): 89 s on 4 vCPUs (AMD EPYC).", "r²SCAN+U search for the lowest filling of the orbitals (47 atoms, 6 k-points, spin-polarised, light settings): 23 s on 16 vCPUs (AMD EPYC).", "r²SCAN+U relaxation (47 atoms, 75 k-points, spin-polarised, 6 steps): 8 s on one H100 GPU.", "r²SCAN+U single point, 54 runs: from 35 s (47 atoms, 60 k-points, spin-polarised, light settings) to 8.5 min (94 atoms, 96 k-points, spin-polarised) on 16 vCPUs (AMD EPYC), summing to 88 min.", "r²SCAN+U relaxation, 6 runs (spin-polarised): from 2.2 min (47 atoms, 75 k-points, 6 steps) to 6.2 min (47 atoms, 75 k-points, 11 steps) on 16 vCPUs (AMD EPYC), summing to 24 min.", "r²SCAN+U single point with band energies (47 atoms, 192 k-points, bands at 226 k-points, spin-polarised): 15 s on one H100 GPU.", "r²SCAN+U single point with band energies (47 atoms, 192 k-points, bands at 62 k-points, spin-polarised): 4.6 min on 16 vCPUs (Intel Xeon).", "Together these used 32 vCPU-hours and 38 s of an H100."]}}